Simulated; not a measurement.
{"material": "amorphous Si₇₉N₁₄H₇ at 2.344 g/cm³", "nominal_atomic_percent": {"H": 7.0, "N": 14.0, "Si": 79.0}, "how_its_cells_were_made": "Learned potentials (NEPs) cooled 6 melts of about 105 atoms (starting temperature 2900 to 3200 K) at 6.4 to 440 K/ps, at the stated density. Of several coolings of each, the amorphous one of lowest energy was annealed by the learned potential PET-MAD. The amorphous ones were 5 from NEP89 and 1 from the NEP fitted to PBEsol. VASP, in r²SCAN+rVV10 without spin, then relaxed each glass's atoms at 0 K. Springs hindered gas molecules from forming while it was hot. The density is an input. So fast a quench leaves far more dangling bonds than a real film has, and the composition may really crystallise or unmix.", "cell": "Number 4 of 6. One cell's values scatter about the glass's.", "atoms_in_the_cell": {"H": 7, "N": 15, "Si": 83}, "structure": {"method": "A learned potential's quench, last relaxed in r²SCAN+rVV10 by our DFT code.", "cubic_cell_side_angstrom": 12.176, "positions_angstrom": {"H": [[6.28, 11.44, 9.81], [6.25, 10.81, 3.72], [11.89, 1.13, 4.41], [8.77, 1.54, 7.23], [4.8, 12.02, 11.87], [2.28, 4.94, 2.38], [6.34, 1.26, 2.73]], "N": [[5.06, 1.71, 9.98], [5.58, 3.53, 7.98], [8.8, 9.02, 8.15], [3.04, 2.46, 8.19], [7.65, 2.66, 9.52], [3.91, 11.79, 8.73], [8.35, 11.3, 6.34], [2.16, 1.23, 10.47], [7.47, 1.44, 5.07], [9.89, 6.95, 6.49], [6.38, 0.75, 7.72], [9.88, 7.44, 4.09], [10.56, 9.71, 5.82], [6.15, 10.09, 7.61], [7.88, 8.73, 5.62]], "Si": [[2.53, 6.66, 10.67], [2.37, 2.37, 4.93], [0.85, 4.51, 2.5], [8.92, 2.14, 4.36], [6.32, 6.62, 8.97], [8.87, 1.71, 10.34], [4.99, 6.83, 10.96], [2.4, 1.0, 2.96], [6.22, 2.15, 8.77], [11.7, 1.71, 7.56], [7.84, 10.99, 0.99], [4.03, 0.72, 4.74], [1.72, 2.73, 11.31], [9.45, 10.37, 2.65], [3.49, 1.23, 9.33], [9.15, 2.07, 1.94], [9.78, 11.94, 9.64], [3.96, 3.93, 8.51], [10.61, 3.01, 9.35], [0.7, 5.82, 9.13], [2.22, 10.79, 2.96], [10.93, 8.74, 10.74], [5.56, 4.03, 3.94], [7.71, 0.7, 6.61], [12.06, 5.62, 0.63], [9.67, 7.45, 8.12], [8.76, 4.46, 4.35], [6.69, 7.73, 4.81], [1.1, 4.89, 6.97], [6.92, 7.98, 2.45], [5.65, 11.55, 8.47], [7.74, 9.8, 6.97], [7.75, 9.28, 11.53], [9.31, 7.96, 2.55], [11.75, 11.73, 8.42], [2.91, 10.69, 9.74], [1.63, 2.61, 7.12], [0.25, 10.1, 11.87], [11.3, 1.1, 1.42], [9.1, 9.79, 9.72], [3.33, 5.52, 6.93], [3.47, 7.48, 1.7], [11.82, 9.8, 7.06], [5.43, 8.72, 8.47], [4.52, 8.46, 5.19], [11.26, 0.21, 11.42], [5.57, 1.81, 11.65], [3.27, 6.9, 3.94], [9.56, 8.33, 5.49], [1.14, 2.35, 1.49], [10.78, 1.11, 5.4], [6.03, 1.71, 4.13], [3.5, 7.87, 7.25], [8.54, 4.03, 8.83], [1.38, 7.54, 0.53], [11.51, 10.87, 1.73], [6.19, 4.44, 1.73], [9.18, 7.41, 11.53], [0.32, 5.54, 4.77], [8.49, 6.21, 9.71], [1.06, 12.0, 10.27], [10.28, 6.01, 5.04], [3.91, 9.84, 1.7], [12.12, 4.23, 10.7], [6.68, 4.8, 7.53], [4.13, 10.61, 11.72], [4.41, 3.35, 0.67], [3.37, 10.57, 4.98], [5.56, 9.07, 10.79], [3.49, 4.61, 4.73], [11.96, 8.0, 8.81], [9.86, 6.18, 1.13], [7.81, 1.07, 0.21], [6.85, 5.39, 5.28], [6.13, 10.2, 2.35], [0.66, 9.05, 2.55], [3.44, 4.36, 10.92], [1.16, 7.75, 4.49], [2.18, 8.53, 9.12], [5.55, 6.57, 1.08], [8.6, 4.4, 1.98], [9.72, 11.14, 5.22], [1.75, 9.32, 6.18]]}}, "density": {"method": "It's an input.", "g_per_cm3": 2.34}, "pressure": {"method": "The static pressure at that density, in r²SCAN+rVV10 by our DFT code.", "known_error": "It was within 1.5 GPa of VASP's in 19 films. It depends on the quench, and isn't a prediction of a deposited film's stress.", "gpa": -0.2}, "thermal_conductivity": {"method": "Calculated by the harmonic theory of Allen and Feldman, in r²SCAN+rVV10 without spin, by our plane-wave PAW DFT code. That relaxed the cell's atoms again at its volume, to 0.003 eV/Å, and found its force constants by perturbation theory, at 500 eV and the k-point (¼, ¼, ¼). They were interpolated to 4×4×4 wavevectors. The long-ranged forces of the Born charges are left out in this cell, where the filled and empty levels at that k-point, which may be a defect's, lie within 0.5 eV, and the levels there are smeared by 0.05 eV. A mode's diffusivity sums its couplings to the others by the heat flux, and we gave that sum's delta function a Gaussian's standard deviation of 1.2 meV, which is four spacings of the lower half of the modes. The modes have Bose–Einstein statistics, and the structure is frozen at every temperature. Anharmonicity, the long free paths of sound waves, any electrons' heat and a film's interfaces are left out.", "known_error": "It failed its check, and can read far too low. For 17 films of silicon nitride, silicon and carbon at room temperature, it gave a median 0.7 of the measured value, and 0.4 to 1.0 for eight in ten. It told them apart no better than one constant does. Hydrogenated silicon came out at a third of the measured value, and a bulk diamond-like carbon at under a tenth. Three carbon films read 0.8 to 1.5 at room temperature, and 0.4 to 0.9 at 100 K.", "at_300_k_w_per_m_k": 0.681, "along_x_y_and_z_at_300_k_w_per_m_k": [0.659, 0.77, 0.616], "by_temperature_w_per_m_k": {"100 K": 0.389, "150 K": 0.524, "200 K": 0.603, "250 K": 0.651, "300 K": 0.681, "400 K": 0.716, "500 K": 0.733, "600 K": 0.743}}, "run_times": ["r²SCAN+rVV10 relaxation, perturbation theory and Allen–Feldman sums in our DFT code (105 atoms): 688 s on 16 vCPUs (AMD EPYC)."]}